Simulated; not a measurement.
{"formula": "Y2Hf2O7", "space_group": "Fd-3m", "property": "shifts of the vibrations at Γ with pressure", "method": {"name": "harmonic modes at Γ, from force constants by perturbation theory in r²SCAN, in cells with 2% less and more volume, with the shape and atoms relaxed", "program": "The DFT code, with our own scripts for the modes and their slopes", "known_error": "In our tests on 14 insulators without moments, half of 62 measured slopes, all under 10 cm⁻¹ per GPa, were met within 0.4, and nine in ten within 1.1."}, "notes": ["A Grüneisen parameter is −d ln ν/d ln V, and a slope is that times the frequency over the bulk modulus, both at zero pressure and 0 K.", "Under 50 cm⁻¹ neither a Grüneisen parameter nor a slope counts as a value, since a small error in the forces can change them much.", "In our tests, two codes' Grüneisen parameters differed by up to 0.15 for lines above 170 cm⁻¹, and mostly by up to 0.4 for those from 90 to 150, and none under 90 was compared. For a line near 90 cm⁻¹ that pressure softens fast, they were −5.9 and −4.4.", "Polar modes are taken at their transverse frequencies.", "The values leave out spin–orbit coupling.", "The remaining notes are on the crystal's structure and ground state.", "The gap in r²SCAN is typically 20 to 30% too narrow, by our tests."], "structure": {"origin_choice": 2, "cell": {"a": 10.457}, "sites": [["Y", "16c", 0, 0, 0], ["Hf", "16d", 0.5, 0.5, 0.5], ["O", "8a", 0.125, 0.125, 0.125], ["O", "48f", 0.4117, 0.125, 0.125]], "relaxed_in": "r²SCAN", "starting_structure": "a calculated one from the Materials Project"}, "values": {"highest_mode_slope_cm-1_per_GPa": 4.4, "highest_mode_gruneisen_parameter": 1.01, "least_gruneisen_parameter_of_modes_from_50_cm-1": 0.9, "modes": [{"frequency_cm-1": 48, "symmetry": "T2u", "allowed_in": "neither Raman nor infrared", "gruneisen_parameter": null, "slope_cm-1_per_GPa": null, "kinetic_energy_and_motion": "Y 98%"}, {"frequency_cm-1": 82, "symmetry": "T1u", "allowed_in": "infrared", "gruneisen_parameter": 4.1, "slope_cm-1_per_GPa": 1.8, "kinetic_energy_and_motion": "Y 48%, Hf 41%"}, {"frequency_cm-1": 96, "symmetry": "Eu", "allowed_in": "neither Raman nor infrared", "gruneisen_parameter": 11.2, "slope_cm-1_per_GPa": 5.9, "kinetic_energy_and_motion": "Y 86%"}, {"frequency_cm-1": 102, "symmetry": "Eu", "allowed_in": "neither Raman nor infrared", "gruneisen_parameter": 0.9, "slope_cm-1_per_GPa": 0.5, "kinetic_energy_and_motion": "Hf 59%, O 41%"}, {"frequency_cm-1": 103, "symmetry": "T2u", "allowed_in": "neither Raman nor infrared", "gruneisen_parameter": 1.4, "slope_cm-1_per_GPa": 0.8, "kinetic_energy_and_motion": "Hf 96%"}, {"frequency_cm-1": 135, "symmetry": "T1u", "allowed_in": "infrared", "gruneisen_parameter": 4.1, "slope_cm-1_per_GPa": 3.0, "kinetic_energy_and_motion": "Y 58%, O 32%"}, {"frequency_cm-1": 171, "symmetry": "T1u", "allowed_in": "infrared", "gruneisen_parameter": 1.4, "slope_cm-1_per_GPa": 1.3, "kinetic_energy_and_motion": "Hf 53%, Y 33%"}, {"frequency_cm-1": 204, "symmetry": "T1u", "allowed_in": "infrared", "gruneisen_parameter": 1.58, "slope_cm-1_per_GPa": 1.8, "kinetic_energy_and_motion": "O 87%"}, {"frequency_cm-1": 215, "symmetry": "A2u", "allowed_in": "neither Raman nor infrared", "gruneisen_parameter": 1.04, "slope_cm-1_per_GPa": 1.2, "kinetic_energy_and_motion": "Hf 97%"}, {"frequency_cm-1": 239, "symmetry": "T1g", "allowed_in": "neither Raman nor infrared", "gruneisen_parameter": 1.9, "slope_cm-1_per_GPa": 2.5, "kinetic_energy_and_motion": "O 100%"}, {"frequency_cm-1": 275, "symmetry": "A2u", "allowed_in": "neither Raman nor infrared", "gruneisen_parameter": 1.52, "slope_cm-1_per_GPa": 2.3, "kinetic_energy_and_motion": "Y 65%, O 32%"}, {"frequency_cm-1": 305, "symmetry": "T1u", "allowed_in": "infrared", "gruneisen_parameter": 2.05, "slope_cm-1_per_GPa": 3.4, "kinetic_energy_and_motion": "O 52%, Hf 28%, Y 21%"}, {"frequency_cm-1": 308, "symmetry": "T2u", "allowed_in": "neither Raman nor infrared", "gruneisen_parameter": 1.58, "slope_cm-1_per_GPa": 2.7, "kinetic_energy_and_motion": "O 97%"}, {"frequency_cm-1": 311, "symmetry": "T2g", "allowed_in": "Raman", "gruneisen_parameter": 1.96, "slope_cm-1_per_GPa": 3.4, "kinetic_energy_and_motion": "O 100%"}, {"frequency_cm-1": 340, "symmetry": "Eg", "allowed_in": "Raman", "gruneisen_parameter": 1.94, "slope_cm-1_per_GPa": 3.6, "kinetic_energy_and_motion": "O 100%"}, {"frequency_cm-1": 362, "symmetry": "Eu", "allowed_in": "neither Raman nor infrared", "gruneisen_parameter": 1.13, "slope_cm-1_per_GPa": 2.2, "kinetic_energy_and_motion": "O 50%, Hf 36%"}, {"frequency_cm-1": 396, "symmetry": "A2u", "allowed_in": "neither Raman nor infrared", "gruneisen_parameter": 0.96, "slope_cm-1_per_GPa": 2.1, "kinetic_energy_and_motion": "O 67%, Y 33%"}, {"frequency_cm-1": 400, "symmetry": "T1u", "allowed_in": "infrared", "gruneisen_parameter": 1.7, "slope_cm-1_per_GPa": 3.7, "kinetic_energy_and_motion": "O 92%"}, {"frequency_cm-1": 407, "symmetry": "T2g", "allowed_in": "Raman", "gruneisen_parameter": 1.47, "slope_cm-1_per_GPa": 3.3, "kinetic_energy_and_motion": "O 100%"}, {"frequency_cm-1": 506, "symmetry": "A1g", "allowed_in": "Raman", "gruneisen_parameter": 1.05, "slope_cm-1_per_GPa": 2.9, "kinetic_energy_and_motion": "O 100%"}, {"frequency_cm-1": 527, "symmetry": "T2g", "allowed_in": "Raman", "gruneisen_parameter": 1.2, "slope_cm-1_per_GPa": 3.5, "kinetic_energy_and_motion": "O 100%"}, {"frequency_cm-1": 544, "symmetry": "T1u", "allowed_in": "infrared", "gruneisen_parameter": 1.32, "slope_cm-1_per_GPa": 4.0, "kinetic_energy_and_motion": "O 96%; stretches Hf–O"}, {"frequency_cm-1": 624, "symmetry": "T1g", "allowed_in": "neither Raman nor infrared", "gruneisen_parameter": 1.36, "slope_cm-1_per_GPa": 4.7, "kinetic_energy_and_motion": "O 100%; stretches Hf–O"}, {"frequency_cm-1": 627, "symmetry": "T2u", "allowed_in": "neither Raman nor infrared", "gruneisen_parameter": 1.4, "slope_cm-1_per_GPa": 4.8, "kinetic_energy_and_motion": "O 99%; stretches Hf–O"}, {"frequency_cm-1": 800, "symmetry": "T2g", "allowed_in": "Raman", "gruneisen_parameter": 1.01, "slope_cm-1_per_GPa": 4.4, "kinetic_energy_and_motion": "O 100%; stretches Hf–O"}], "bulk_modulus_GPa": 182}, "ground_state": {"method": "r²SCAN", "program": "dft", "energy_above_hull_meV_per_atom": 34, "magnetic_order": "none"}, "notes_on_the_results": {"notes": ["A separate calculation of its harmonic spectrum, by frozen waves, found no imaginary mode at its own wavevectors."]}, "run_times": {"this_property": ["r²SCAN relaxation in a fixed cell, 3 runs (22 atoms, 5×5×5 k-mesh): from 8 s (1 step) to 12 s (3 steps) on 16 vCPUs (AMD EPYC), summing to 29 s.", "r²SCAN DFPT Γ-point phonons with their ground state, 3 runs (22 atoms, 3×3×3 k-mesh): 21 to 28 s each on 16 vCPUs (AMD EPYC), summing to 70 s.", "Together these used 26 vCPU-minutes."]}}